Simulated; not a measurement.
{"material": "amorphous SiO₂/largely crystalline HfO₂ with an oxide layer of 50% In and 50% Th", "family": "dipole layers between amorphous silica and largely crystalline hafnia", "design": {"dopant": "Th", "codopant": "In", "share": 50}, "added_cations_1e14_per_cm2": {"In": 3.63, "Th": 3.63}, "method": "Learned potentials made this structure. NEP89 quenched the two films, and PET-MAD relaxed them, and then, with every mass set to 25 u, melted the middle of the stack at 5000 K, held it at 3200 K for 4.5 ps, cooled it to 1400 K in 9 ps and then to 100 K, and relaxed it. r²SCAN at 500 eV (PAW, Γ point, dipole correction) then relaxed it for up to 12 steps, towards 0.12 eV/Å. Atoms tagged 0 stayed where the potentials put them, and those tagged 2 moved as one body. The undoped stacks' and crystalline oxides' values were calculated beforehand in the DFT code, with the same PAW files. A threshold shift is the vacuum step of a blank, which is the same stack with a layer of HfO₂, less this stack's.", "check_against_measurements": "This method missed its check: for six elements, differences between mean shifts were 0.32 V off, where 0.25 was allowed and predicting no change gives 0.44. That supports a large change's direction, and not its size. The other quantities are unchecked. No measured shift was compared for In. No measured shift was compared for Th.", "limits": "There is no silicon channel, gate metal or fixed charge, and the layer was put at the interface by hand. The potentials have no explicit long-range electrostatics. PET-MAD's energies favour large dipoles more than r²SCAN's do, so it probably exaggerates differences between layers. The slab's free faces can set its gap. The melt's height is fixed by an assumed volume for each oxide, which the added thickness mostly repeats.", "note": "This is one small glass. Its step scatters from glass to glass by 0.6 to 1.2 V, depending on the layer, so only the mean of many is a prediction. A state's shares are as the DFT code divides it among the atoms, and another division would give other shares.", "zero_of_the_shifts": "The blank only adds HfO₂ to HfO₂, which should shift nothing, yet its vacuum step lies 0.26 ± 0.05 V from that of the stack with no layer, for an unknown cause. So the zero of these shifts is unsure by about that much, and those from the blank were mostly more negative than the measured ones. This layer's mean shift is negative from the blank and positive from the stack with no layer, so the calculation doesn't show which way it moves a threshold.", "threshold_shift_of_all_cells_V": {"mean": -0.2, "standard_error": 0.065, "cells": 126, "mean_from_the_stack_with_no_layer": 0.063}, "r2SCAN": {"vacuum_step_hafnia_less_silica_eV": -0.981, "slab_gap_eV": 3.586, "highest_filled_state_shares": {"O": 0.89, "Si": 0.01, "Hf": 0.01, "Th": 0.09, "In": 0.01}, "lowest_empty_state_shares": {"O": 0.58, "Si": 0.01, "Hf": 0.08, "Th": 0.05, "In": 0.28}, "threshold_shift_V": -0.543, "largest_force_left_eV_per_angstrom": 0.097, "dopants": {"In": {"effective_coordination_number": 4.91, "oxygen_bond_angstrom": 2.146, "share_of_its_oxygens_on_Si": 0.13, "share_of_its_oxygens_on_Hf": 0.6}, "Th": {"effective_coordination_number": 4.54, "oxygen_bond_angstrom": 2.265, "share_of_its_oxygens_on_Si": 0.53, "share_of_its_oxygens_on_Hf": 0.2}}, "Si_O_Si_bridges": 42, "oxygens_on_one_Si": 12, "O_O_bonds": 0}, "structure_from_the_learned_potentials": {"cell_angstrom": [10.5, 10.5, 29.0], "elements": "O Si Si O O O Si O O O O Si O Si Si O Si Si O O O Si Si O O O O O O O O O Si O O O Si Si O O O Si O O O O Si O Si O Si O O O O Si O O Si Si O O Si Si O O Si O Si O O O Hf O O Hf O O Hf O O O Hf Hf Hf O O Hf O O Hf O O Hf O O O Hf O O O O O O Hf Hf O O O O O O O O O O O Hf Hf O O O O O O Hf Hf O O Hf O O Hf Hf Hf O O O O Hf O Hf Hf Hf O Th O In O O In O O Th O Th Th In In O O O O O O O", "tags": "1101111001111010111110111011011110010100000000110000011001111100100100001221221122211221221112221111111221112112122212211121221222112222211112211111111111111111111111", "positions_angstrom": [[1.484, 2.642, 9.528], [1.774, 7.974, 9.194], [0.545, 3.571, 8.668], [1.144, 1.714, 12.138], [10.079, 4.309, 9.868], [9.1, 1.582, 14.118], [5.125, 2.719, 11.539], [4.433, 6.752, 5.082], [5.133, 9.379, 5.577], [8.578, 9.286, 10.168], [4.87, 5.495, 9.329], [9.332, 7.921, 10.475], [10.408, 3.795, 13.275], [8.955, 9.348, 6.718], [7.032, 4.81, 12.765], [5.259, 4.156, 5.137], [2.85, 8.735, 13.409], [9.146, 0.869, 15.594], [3.325, 9.902, 12.346], [5.274, 2.228, 9.955], [8.701, 2.705, 11.548], [8.358, 6.497, 7.972], [3.464, 9.946, 10.734], [8.313, 5.163, 11.742], [2.353, 0.451, 10.154], [4.256, 7.725, 7.519], [8.775, 6.716, 9.519], [9.205, 7.636, 12.044], [6.817, 6.023, 7.895], [3.61, 2.967, 12.029], [7.484, 7.365, 16.383], [7.834, 1.342, 16.45], [5.786, 0.79, 9.287], [9.848, 2.943, 7.694], [9.446, 10.3, 7.932], [7.695, 3.67, 13.756], [4.066, 5.213, 5.516], [1.131, 1.419, 10.574], [5.896, 3.523, 7.548], [5.955, 1.586, 5.622], [10.474, 4.151, 5.405], [6.244, 3.152, 6.002], [1.408, 8.662, 7.755], [2.59, 8.597, 5.514], [10.284, 9.016, 5.792], [8.441, 7.936, 7.292], [8.606, 4.026, 10.563], [10.146, 0.892, 10.12], [6.064, 0.06, 6.236], [7.864, 3.404, 5.815], [1.165, 8.214, 6.222], [2.559, 4.74, 5.068], [1.379, 4.453, 7.571], [7.425, 0.877, 9.362], [4.985, 10.234, 10.241], [1.242, 4.994, 6.019], [0.971, 6.608, 6.051], [2.393, 6.477, 8.968], [9.064, 2.916, 13.163], [8.896, 0.171, 9.404], [6.509, 6.115, 13.544], [7.367, 4.113, 9.53], [9.262, 3.897, 6.48], [3.867, 6.323, 8.308], [3.014, 8.565, 10.032], [5.434, 0.229, 7.736], [4.122, 8.143, 5.921], [0.447, 7.897, 10.126], [6.134, 4.733, 8.609], [9.126, 5.378, 7.122], [7.634, 10.082, 6.079], [3.843, 5.244, 7.114], [3.975, 2.202, 18.794], [5.614, 7.584, 22.116], [5.612, 10.307, 21.922], [0.783, 2.723, 17.689], [9.113, 7.583, 22.114], [7.365, 5.097, 23.877], [0.281, 7.475, 18.671], [9.233, 3.065, 18.143], [9.116, 10.306, 21.922], [0.362, 2.656, 23.927], [9.113, 3.804, 23.504], [9.294, 4.651, 19.726], [7.378, 2.206, 18.413], [3.862, 5.098, 23.877], [9.111, 2.333, 22.114], [7.401, 7.498, 18.42], [3.862, 7.906, 23.929], [7.363, 2.656, 23.932], [9.151, 9.975, 19.921], [3.811, 0.89, 20.32], [7.233, 6.269, 20.2], [9.114, 9.053, 23.506], [0.364, 7.905, 23.928], [0.364, 10.348, 23.879], [0.382, 6.098, 20.308], [2.303, 4.955, 19.811], [1.52, 9.264, 17.982], [0.07, 1.091, 16.433], [5.658, 8.567, 18.173], [9.171, 6.114, 18.4], [3.436, 6.381, 16.167], [0.362, 5.098, 23.877], [2.114, 3.803, 23.503], [0.804, 9.443, 16.138], [5.574, 0.903, 18.389], [9.969, 6.466, 14.382], [7.363, 10.346, 23.879], [4.0, 3.632, 20.192], [7.71, 1.025, 19.986], [9.115, 5.057, 21.919], [5.634, 3.349, 18.037], [2.114, 10.306, 21.922], [5.614, 5.058, 21.921], [5.614, 2.332, 22.116], [0.228, 0.878, 20.19], [5.614, 3.804, 23.504], [7.363, 6.468, 22.403], [3.967, 6.196, 20.25], [5.844, 1.631, 12.5], [2.037, 6.41, 18.406], [2.114, 2.332, 22.114], [0.394, 8.825, 20.193], [3.863, 2.656, 23.93], [3.863, 1.217, 22.405], [5.705, 4.877, 19.834], [7.364, 7.905, 23.931], [2.112, 5.057, 21.92], [2.114, 9.053, 23.504], [1.039, 3.785, 16.041], [5.56, 5.956, 18.097], [0.362, 6.468, 22.403], [5.614, 9.054, 23.506], [0.362, 1.217, 22.404], [2.113, 7.584, 22.112], [3.863, 10.347, 23.88], [3.628, 8.982, 19.666], [0.453, 7.526, 16.52], [1.954, 10.244, 19.754], [7.316, 8.966, 20.021], [7.362, 1.218, 22.405], [3.863, 6.468, 22.403], [5.48, 9.883, 19.734], [2.845, 3.799, 17.962], [7.963, 7.923, 14.445], [0.673, 3.734, 19.492], [4.29, 5.995, 14.107], [5.881, 4.161, 11.827], [2.136, 9.432, 14.728], [1.326, 5.828, 15.735], [1.748, 7.743, 12.768], [9.125, 8.774, 18.262], [5.85, 1.234, 14.616], [4.211, 7.954, 13.765], [2.281, 2.774, 13.783], [0.376, 6.046, 12.535], [4.485, 4.639, 16.766], [3.898, 7.414, 18.244], [4.668, 4.054, 14.814], [2.235, 5.199, 13.803], [3.734, 1.469, 14.882], [7.424, 3.708, 19.847], [9.405, 9.759, 15.318], [2.194, 1.316, 18.299], [6.708, 9.801, 14.416]]}, "structure_after_r2SCAN": {"cell_angstrom": [10.5, 10.5, 29.0], "elements": "O Si Si O O O Si O O O O Si O Si Si O Si Si O O O Si Si O O O O O O O O O Si O O O Si Si O O O Si O O O O Si O Si O Si O O O O Si O O Si Si O O Si Si O O Si O Si O O O Hf O O Hf O O Hf O O O Hf Hf Hf O O Hf O O Hf O O Hf O O O Hf O O O O O O Hf Hf O O O O O O O O O O O Hf Hf O O O O O O Hf Hf O O Hf O O Hf Hf Hf O O O O Hf O Hf Hf Hf O Th O In O O In O O Th O Th Th In In O O O O O O O", "tags": "1101111001111010111110111011011110010100000000110000011001111100100100001221221122211221221112221111111221112112122212211121221222112222211112211111111111111111111111", "positions_angstrom": [[1.478, 2.651, 9.547], [1.799, 7.963, 9.169], [0.545, 3.571, 8.668], [1.261, 1.508, 12.096], [10.107, 4.346, 9.841], [9.338, 1.372, 13.87], [5.197, 2.615, 11.489], [4.433, 6.752, 5.082], [5.133, 9.379, 5.577], [8.608, 9.264, 10.188], [4.87, 5.495, 9.333], [9.371, 7.896, 10.451], [10.549, 3.649, 13.087], [8.955, 9.348, 6.718], [7.145, 4.619, 12.759], [5.259, 4.156, 5.137], [3.002, 8.542, 13.17], [9.421, 0.615, 15.316], [3.384, 9.836, 12.233], [5.343, 2.192, 9.893], [8.772, 2.612, 11.4], [8.358, 6.497, 7.972], [3.546, 9.921, 10.632], [8.38, 5.064, 11.724], [2.478, 0.452, 10.01], [4.256, 7.725, 7.519], [8.79, 6.699, 9.511], [9.289, 7.532, 11.998], [6.817, 6.023, 7.895], [3.666, 2.878, 11.866], [7.802, 7.078, 16.159], [8.123, 1.058, 16.19], [5.848, 0.759, 9.263], [9.848, 2.943, 7.694], [9.446, 10.3, 7.932], [7.859, 3.452, 13.676], [4.066, 5.213, 5.516], [1.225, 1.343, 10.518], [5.896, 3.523, 7.548], [5.955, 1.586, 5.622], [10.474, 4.151, 5.405], [6.244, 3.152, 6.002], [1.408, 8.662, 7.755], [2.59, 8.597, 5.514], [10.284, 9.016, 5.792], [8.441, 7.936, 7.292], [8.635, 3.985, 10.504], [10.241, 0.807, 10.083], [6.064, 0.06, 6.236], [7.864, 3.404, 5.815], [1.165, 8.214, 6.222], [2.559, 4.74, 5.068], [1.379, 4.453, 7.571], [7.481, 0.854, 9.344], [5.085, 10.174, 10.205], [1.242, 4.994, 6.019], [0.971, 6.608, 6.051], [2.384, 6.453, 8.952], [9.226, 2.752, 13.005], [8.941, 0.143, 9.415], [6.644, 5.914, 13.551], [7.395, 4.11, 9.49], [9.262, 3.897, 6.48], [3.867, 6.323, 8.308], [3.072, 8.54, 9.952], [5.434, 0.229, 7.736], [4.122, 8.143, 5.921], [0.47, 7.889, 10.082], [6.134, 4.733, 8.609], [9.126, 5.378, 7.122], [7.634, 10.082, 6.079], [3.843, 5.244, 7.114], [4.303, 1.892, 18.447], [5.968, 7.244, 21.798], [5.966, 9.967, 21.605], [1.09, 2.429, 17.437], [9.467, 7.243, 21.797], [7.719, 4.757, 23.56], [0.62, 7.174, 18.408], [9.55, 2.766, 17.875], [9.47, 9.966, 21.606], [0.716, 2.316, 23.61], [9.467, 3.464, 23.187], [9.599, 4.35, 19.424], [7.68, 1.92, 18.11], [4.216, 4.758, 23.56], [9.465, 1.992, 21.797], [7.762, 7.213, 18.13], [4.216, 7.566, 23.612], [7.717, 2.316, 23.615], [9.503, 9.695, 19.608], [4.175, 0.588, 19.992], [7.594, 5.935, 19.888], [9.468, 8.713, 23.188], [0.718, 7.565, 23.611], [0.718, 10.008, 23.562], [0.718, 5.784, 20.006], [2.64, 4.651, 19.498], [1.865, 8.971, 17.703], [0.344, 0.829, 16.155], [6.007, 8.278, 17.879], [9.518, 5.818, 18.105], [3.697, 6.146, 15.874], [0.716, 4.758, 23.56], [2.468, 3.463, 23.186], [1.038, 9.167, 15.922], [5.904, 0.595, 18.046], [10.156, 6.239, 14.165], [7.717, 10.006, 23.562], [4.358, 3.315, 19.847], [8.014, 0.712, 19.679], [9.469, 4.717, 21.602], [5.952, 3.033, 17.629], [2.468, 9.966, 21.605], [5.968, 4.718, 21.604], [5.968, 1.992, 21.799], [0.573, 0.587, 19.874], [5.968, 3.464, 23.187], [7.717, 6.128, 22.086], [4.299, 5.883, 19.945], [5.889, 1.501, 12.424], [2.369, 6.129, 18.121], [2.468, 1.992, 21.797], [0.731, 8.532, 19.912], [4.217, 2.316, 23.613], [4.217, 0.877, 22.088], [6.026, 4.587, 19.517], [7.718, 7.565, 23.614], [2.466, 4.717, 21.604], [2.467, 8.713, 23.188], [1.294, 3.523, 15.789], [5.844, 5.656, 17.79], [0.716, 6.128, 22.086], [5.968, 8.714, 23.188], [0.716, 0.877, 22.087], [2.467, 7.244, 21.795], [4.217, 10.007, 23.563], [3.984, 8.687, 19.346], [0.72, 7.256, 16.272], [2.315, 9.94, 19.45], [7.681, 8.66, 19.718], [7.716, 0.878, 22.088], [4.217, 6.128, 22.086], [5.847, 9.594, 19.415], [3.145, 3.512, 17.661], [8.174, 7.737, 14.223], [0.992, 3.44, 19.212], [4.424, 5.792, 13.821], [5.973, 4.043, 11.805], [2.396, 9.153, 14.568], [1.517, 5.574, 15.469], [1.853, 7.608, 12.534], [9.495, 8.51, 17.946], [6.01, 0.992, 14.533], [4.374, 7.728, 13.345], [2.468, 2.582, 13.692], [0.529, 5.868, 12.306], [4.755, 4.381, 16.46], [4.221, 7.153, 17.892], [4.766, 3.815, 14.501], [2.379, 5.025, 13.547], [3.891, 1.279, 14.871], [7.718, 3.4, 19.528], [9.654, 9.516, 15.026], [2.506, 1.025, 18.016], [6.885, 9.597, 14.242]]}, "run_times": ["melt and quench of 2 cells with the learned potential PET-MAD, 64 runs (166 atoms): 2,127 to 7,478 s each on 4 vCPUs (AMD EPYC, Intel Xeon).", "r²SCAN relaxation, 128 runs (166 atoms): 109 to 1,569 s each on 16 vCPUs (AMD EPYC, Intel Xeon).", "HSE06 single point, 4 runs (166 atoms): 486 to 1,029 s each on 16 vCPUs (AMD EPYC, Intel Xeon)."]}